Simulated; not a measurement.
{"formula": "In2O3", "space_group": "Ia-3", "property": "a dopant's or impurity's charge states, levels and formation energy", "of": {"defect": "Sn on In's site", "site": ["In", "8a", 0, 0, 0]}, "series": ["Guests on In's site in In2O3 (Ia-3)", "Sn on In's site in different crystals"], "results": {"r²SCAN": {"method": {"name": "r²SCAN supercell at one k-point, searched from several starting structures in PBEsol, corrected for its size, and set against HSE06's band edges, with the energies of the states that are stable or nearly so from a larger supercell of 160 atoms", "program": "VASP 6.6.1 for the supercells and the alignment of the band edges, and our DFT code for the host's permittivities, gap in HSE06 and competing phases, with our own scripts for the search, the relaxations and the size correction", "known_error": "As it's run here, 16 levels of single donors were 0.12 eV from measured ones on average, or 39% of their mean depth. It gave no value for 4 more, which may be the harder ones. The tests of the method as it's run here weren't blind: the calculation, and our rules for which values count, were refined after results on those cases had been seen, though nothing was fitted to them. With earlier builds and no larger supercell, a blind test missed our pass mark on 20 donors, whose depths were 0.15 eV from measured ones on average (75% of the mean depth). Formation energies were checked only for 8 interstitial 3d metals in Si, and were 0.43 eV (16%) from measured ones on average, and mostly too low.", "formation_energies": "They are VASP's, all shifted by under 0.01 eV, which is our DFT code's difference from it on single points at a charge of +1, each with its own elements. That is because VASP's PAW files here are lighter."}, "values": {"host_band_gap_in_HSE06_eV": 2.6, "stable_charges": [1, 0], "further_charges_may_be_stable": true, "transition_levels": [{"charges": "+1/0", "rests_on": "a hydrogen-like model with r²SCAN's band mass", "above_valence_band_eV": 2.58, "below_conduction_band_eV": 0.03, "kind": "shallow donor"}], "formation_energy_with_fermi_level_at_valence_band_top_eV": {"+1": -3.1, "0": -0.52}, "formation_energy_with_fermi_level_in_mid_gap_eV": -1.79, "growth_for_these_energies": {"favours_the_defect": "most", "chemical_potentials_from_elements_at_0_K_eV": {"Sn": 0.0, "In": -0.42}, "in_equilibrium_with": ["elemental Sn", "solid SnO₂ from the Materials Project"]}}, "bader_charges": {"method": "Bader's partition of r²SCAN's density in our DFT code, on VASP's structures and spins, in units of e. They are usually much smaller than formal charges.", "by_the_cell's_charge": {"+1": {"guest": 2.54, "atom_that_it_replaces": 1.96, "nearest_neighbours": [{"element": "O", "count": 6, "mean_charge": -1.31, "in_the_perfect_crystal": -1.3}]}}}, "second_code": {"method": "Our DFT code repeated the stable states in r²SCAN as single points on VASP's structures and spins, with its own PAW files and its own energies of the elements. It then searched each for a lower electronic state, with the spin free and the atoms held. The structures, the band edges, any change in a larger supercell and any hydrogen-like estimate are taken from the first calculation, so those aren't checked.", "formation_energy_from_the_elements_in_mid_gap": {"VASP_eV": -1.36, "dft_eV": -1.37, "difference_as_percent": -0.3}, "search_by_charge": {"+1": "It found no state more than 0.05 eV lower."}}}, "HSE06": {"method": {"name": "HSE06 supercell at one k-point, with the atoms relaxed from where r²SCAN left them after a search in PBEsol, and corrected for its size, with r²SCAN's changes of energy in a larger supercell of 160 atoms", "program": "Our DFT code, after the semilocal runs in VASP 6.6.1, with our own scripts for the search, the relaxations and the size correction", "known_error": "As it's run here, 19 levels of single donors were 0.10 eV from measured ones on average, or 32% of their mean depth. It gave no value for 1 more, which may be the harder ones. The tests of the method as it's run here weren't blind: the calculation, and our rules for which values count, were refined after results on those cases had been seen, though nothing was fitted to them. With an earlier build of VASP, no larger supercell and the atoms held, a blind test missed our pass mark on 20 donors, whose depths were 0.13 eV from measured ones on average (59% of the mean depth)."}, "values": {"host_band_gap_eV": 2.61, "stable_charges": [1, 0], "further_charges_may_be_stable": true, "transition_levels": [{"charges": "+1/0", "rests_on": "a hydrogen-like model with r²SCAN's band mass", "above_valence_band_eV": 2.58, "below_conduction_band_eV": 0.03, "kind": "shallow donor"}]}}, "DD-RSH-CAM": {"method": {"name": "DD-RSH-CAM supercell at one k-point, with the atoms relaxed from where r²SCAN left them after a search in PBEsol, and corrected for its size, with r²SCAN's changes of energy in a larger supercell of 160 atoms", "program": "Our DFT code, after the semilocal runs in VASP 6.6.1, with our own scripts for the search, the relaxations and the size correction", "known_error": "As it's run here, 20 levels of single donors were 0.15 eV from measured ones on average, or 50% of their mean depth, and mostly too deep. The tests of the method as it's run here weren't blind: the calculation, and our rules for which values count, were refined after results on those cases had been seen, though nothing was fitted to them. With an earlier build of VASP, no larger supercell and the atoms held, a blind test missed our pass mark on 17 donors, whose depths were 0.19 eV from measured ones on average (79% of the mean depth)."}, "values": {"host_band_gap_eV": 3.68, "stable_charges": [1, 0], "further_charges_may_be_stable": true, "transition_levels": [{"charges": "+1/0", "rests_on": "a hydrogen-like model with r²SCAN's band mass", "above_valence_band_eV": 3.65, "below_conduction_band_eV": 0.03, "kind": "shallow donor"}]}}}, "agreement": "The functionals r²SCAN, HSE06 and DD-RSH-CAM agree that this defect can turn positive (a donor level), and that it is stable at a charge of +1 and 0. A level counts here however deep it is, and needn't dope the crystal. Further charges may be stable in each. The one level that can be compared is (+1/0): r²SCAN, HSE06 and DD-RSH-CAM make it shallow by the same hydrogen-like model, and differ by under 1% of the gap. These results aren't independent: the hybrids start from r²SCAN's structures and spins, or from each other's, and try no other charge, and r²SCAN takes HSE06's band edges.", "formation_energy_from_the_elements_in_mid_gap": {"about": "The guest comes from its element at 0 K, and any atom that it replaces returns to its own, so no compound limits their chemical potentials. The Fermi level is in the middle of HSE06's gap, and each method has its own lowest charge there. The elements have r²SCAN's structures and magnetic orders in each method, but for weak moments and moves worth under 0.05 eV, and any change that r²SCAN found in a larger supercell is added in each. Unless it's noted otherwise, the r²SCAN and rev-vdW-DF2 values are VASP's, shifted by our DFT code's difference from it on single points in r²SCAN. The HSE06 value comes from the same code and supercells as its levels, with no dispersion forces. The rev-vdW-DF2 value comes from single points in VASP on r²SCAN's structures and spins, at each charge within 0.5 eV of the lowest in r²SCAN. HSE06's and rev-vdW-DF2's formation energies haven't been checked against measurements.", "r²SCAN": {"program": "VASP, shifted towards our DFT code", "charge": 1, "energy_eV": -1.37}, "HSE06": {"program": "our DFT code", "charge": 1, "energy_eV": -1.42, "by_charge_with_fermi_level_at_valence_band_top_eV": {"+1": -2.72}}, "rev-vdW-DF2": {"program": "VASP, shifted towards our DFT code", "charge": 1, "energy_eV": -1.52}, "agreement": {"on_the_sign": "they agree", "spread_eV": 0.15, "spread_as_percent_of_the_mean_size": 10}}, "explaining_quantities": {"about": "These are for the first supercell, and the charges that came out stable, except those whose energy is only an estimate. Each functional relaxes from the last one's structure, and stops once it's predicted to gain under 8 meV more (16 in r²SCAN, after its first step), so distances may be a few hundredths of an Å off its own minimum, or still the last one's. One k-point can split bonds that should be equal, by as much as 6% for a soft centre in a narrow gap, and so a splitting of that size doesn't show a real distortion. A guest's move off its site may be false too. Orbitals are Kohn–Sham ones at the supercell's one k-point, which misses the band edges, and count from that functional's own valence-band top with no correction for the cell's charge, so they aren't transition levels. The nearest atoms needn't all be bonded.", "host_band_edges_on_r²SCAN's_structure_with_the_mean_potentials_aligned": {"r²SCAN": {"valence_band_top_eV": 0.0, "conduction_band_bottom_eV": 1.66}, "HSE06": {"valence_band_top_eV": -0.75, "conduction_band_bottom_eV": 1.85}}, "host_static_permittivity_in_r²SCAN_principal_values": [10.5, 10.5, 10.5], "r²SCAN": {"moments_and_shares": "within VASP's atomic spheres", "nearest_atoms_of_the_replaced_atom_Å": {"O": [2.18, 2.18, 2.18, 2.18, 2.18, 2.18]}, "by_charge": {"+1": {"nearest_atoms_Å": {"O": [2.09, 2.09, 2.09, 2.09, 2.09, 2.09]}, "guest_off_its_site_Å": 0.0, "largest_move_of_a_host_atom_Å": 0.1, "the_cell's_moment_μB": 0, "highest_filled_orbital": {"eV": -0.09, "percent_on_the_guest": 0}, "lowest_empty_orbital": {"eV": 2.47, "percent_on_the_guest": 3}}}}, "HSE06": {"moments_and_shares": "Hirshfeld's and Voronoi's, in our DFT code", "nearest_atoms_of_the_replaced_atom_Å": {"O": [2.18, 2.18, 2.18, 2.18, 2.18, 2.18]}, "by_charge": {"+1": {"nearest_atoms_Å": {"O": [2.09, 2.09, 2.09, 2.09, 2.09, 2.09]}, "guest_off_its_site_Å": 0.0, "largest_move_of_a_host_atom_Å": 0.11, "the_cell's_moment_μB": 0, "highest_filled_orbital": {"eV": -0.1, "percent_on_the_guest": 0}, "lowest_empty_orbital": {"eV": 3.41, "percent_on_the_guest": 2}}}}, "DD-RSH-CAM": {"moments_and_shares": "Hirshfeld's and Voronoi's, in our DFT code", "nearest_atoms_of_the_replaced_atom_Å": {"O": [2.18, 2.18, 2.18, 2.18, 2.18, 2.18]}, "by_charge": {"+1": {"nearest_atoms_Å": {"O": [2.08, 2.08, 2.08, 2.08, 2.08, 2.08]}, "guest_off_its_site_Å": 0.0, "largest_move_of_a_host_atom_Å": 0.11, "the_cell's_moment_μB": 0, "highest_filled_orbital": {"eV": -0.09, "percent_on_the_guest": 0}, "lowest_empty_orbital": {"eV": 4.51, "percent_on_the_guest": 2}}}}}, "structure": {"host": {"relaxed_in": "r²SCAN", "relaxed_by": "our DFT code", "cell": {"a": 10.157}, "sites": [["In", "8a", 0, 0, 0], ["In", "24d", 0.2839, 0, 0.25], ["O", "48e", 0.0954, 0.1401, 0.6322]], "starting_structure": "a measured one from the Crystallography Open Database"}, "defect_in_r²SCAN": {"supercell_vectors_Å": [[0.0, 0.0, -10.157], [0.0, 10.157, 0.0], [10.157, 0.0, 0.0]], "the_16_nearest_atoms_from_the_guest_by_charge_Å": {"+1": [["O", 1.3, -0.89, 1.37], ["O", -0.89, 1.37, 1.3], ["O", -1.37, -1.3, 0.89], ["O", -1.3, 0.89, -1.37], ["O", 0.9, -1.37, -1.31], ["O", 1.37, 1.3, -0.9], ["In", -2.2, 0.0, 2.55], ["In", 0.0, -2.55, 2.2], ["In", -2.55, 2.2, 0.0], ["In", 2.55, -2.2, -0.01], ["In", 0.0, 2.55, -2.21], ["In", 2.21, 0.01, -2.55], ["In", 2.89, 0.02, 2.54], ["In", 0.02, 2.55, 2.89], ["In", 2.55, 2.9, 0.01], ["In", -2.55, -2.9, -0.02]]}}}, "notes": {"on all the methods": ["Charges from +1 to −1 were calculated, in a supercell of 80 atoms whose images lie 10.2 Å apart. There, at one mean-value k-point, away from Γ, VASP relaxed 26 defect structures with PBEsol, and then, with r²SCAN, the best at each charge that the defect held. A relaxation stops, often at its first step in the second functional, once it is predicted to gain under 4 meV more in the first or 8 meV in the second (16 after its first step), and that gain is counted. One that runs out of steps may have up to 50 meV left. The size correction (after Kumagai and Oba) uses a static permittivity of 10.5. Of the structures in PBEsol, 4 began from random distortions on the reported site, at a charge of +1. Where PBEsol left other forms near the best there, the lowest few were relaxed in r²SCAN too. That stage found no clearly lower state that is counted. Each of two sites of In had its own search through the charges. The numbers here are for the site In1, on which the defect costs least in r²SCAN, to within 0.05 eV, at a charge of +1.", "At a charge of −1 the extra electrons spread widely from each of the search's usual starting structures that settled in PBEsol, whose conduction band lies too low. So three distorted starting structures were relaxed again at a k-point where that band lies 1.64 eV higher. None gave a settled structure with those electrons localised in the gap. A DX centre isn't ruled out.", "The levels on the other site are only for information, and are from r²SCAN's energies in the first supercell, counted from HSE06's valence-band top. On In2 it costs 0.07 eV more in mid-gap, and has (+1/0) shallow, about 0.026 eV from the conduction-band bottom by a hydrogen-like model.", "Only the nearest neighbours are listed, so longer bonds may be left out.", "An element's sites are numbered in the order in which the structure lists them.", "Every value leaves out spin–orbit coupling, which in r²SCAN hardly changes the host's gap.", "The host was relaxed with its symmetry kept. On a coarser k-mesh that both codes took, VASP's gap with the supercell's PAW files differs from our DFT code's in HSE06 by +0.003 eV (+0.1%), and in DD-RSH-CAM by −0.003 eV (−0.1%).", "DD-RSH-CAM's share of exact exchange comes from the electronic permittivity in r²SCAN, and wasn't made self-consistent. Fitted to the screening in the random-phase approximation on r²SCAN's bands, its inverse range is 1.40 Å⁻¹.", "The search can still miss a lower structure. In 91 settled defects of a random sample, twelve further random starting structures at each charge that they held lowered the least energy at some Fermi level by over 0.1 eV in 11, in r²SCAN's first supercell. The median of those falls was 0.4 eV (17% of the gap), and the largest 1.9 eV. Counting unstable charges too, 27 of 424 states fell by over 0.1 eV. This record's values include no such further random structures.", "To scale any error here, 0.1 eV is 3.8% of this crystal's gap in HSE06. The tests and other runs of ours that the methods' notes cite mostly used earlier builds of the programs."], "on r²SCAN": ["Its formation energy is below zero at every Fermi level, so either the crystal takes up this defect in bulk, or a competing phase that would limit it isn't listed.", "Aligned by the mean electrostatic potential, HSE06's valence-band top lies 0.75 eV below r²SCAN's, and its conduction-band bottom 0.19 eV above r²SCAN's, whose gap is 1.66 eV with the supercell's settings. Unless it is said below, a deep level stays put while those edges move, so its depth changes by that edge's shift.", "With r²SCAN, VASP also relaxed the states that are stable or nearly so in a larger supercell, of 160 atoms whose images lie 14.4 Å apart, and corrected them likewise. That changed their energies by 0.00 eV at +1. The results include those changes, while the structures are the first cell's. Any other charge takes the change of the nearest one that was repeated. Counting from the valence-band top, the first cell alone gave (+1/0) shallow, about 0.026 eV from the conduction-band bottom by a hydrogen-like model.", "The level (+1/0) is shallow: no deeper state of its electron was found by a search that began in PBEsol, and a hydrogen-like model with a calculated band mass of 0.21 free-electron masses binds it by roughly 0.026 eV.", "At a charge of +1, it has 6 O at 2.09 Å, where In had 6 O at 2.18 Å.", "O₂ is taken as no richer than at 1000 K and 1 bar, and all else is at 0 K.", "HSE06 often makes so wide a gap too narrow, by a few tenths of an eV or, in the widest, by over 2 eV, so levels may lie further from one edge or both than is given, and one just inside the true gap may be missed. The edges' error also passes into the formation energies of charged states, and of those with a shallow or localised carrier.", "The chemical potentials rest on energies at 0 K in r²SCAN, by our DFT code, of the elements, the host and any competing phases, each relaxed within its symmetry and searched for lower magnetic states in small cells. Those phases were picked from lists of known and predicted crystals by earlier calculations and learned potentials' estimates, so one may have been missed. Unmeasured cells that seem to be only the host with a little of the guest weren't counted."], "on HSE06": ["Our DFT code then relaxed the perfect cell and two of the defect's structures in HSE06, on the same lattice. The perfect cell's atoms hardly moved. The valence-band top and the gap of 2.61 eV are HSE06's by our DFT code for the crystal's own cell, whose atoms were relaxed likewise, but on a k-mesh and with its symmetry kept. That hardly changed the gap.", "At each structure's end our DFT code searched for a lower electronic state, with the net spin free. The atoms were held in that search, so it can miss a state that is lower only once they have moved. For the states that count it found none more than 0.03 eV lower.", "With r²SCAN, VASP also relaxed the states that are stable or nearly so in a larger supercell, of 160 atoms whose images lie 14.4 Å apart, and corrected them likewise. That changed their energies by 0.00 eV at +1. HSE06 wasn't run in that cell, and its energies at those charges are given the same changes. Any other charge takes the change of the nearest one that was repeated.", "As the Fermi level rises through the gap, the defect's charge goes from +1 to 0. (+1/0) is shallow: no deeper state of its electron was found, and a hydrogen-like model with a calculated band mass of 0.21 free-electron masses binds it by roughly 0.026 eV. No negative state was found to be stable in the gap.", "Counting from the valence-band top, the study from r²SCAN's energies, in the same gap, has (+1/0) shallow, about 0.026 eV from the conduction-band bottom by a hydrogen-like model.", "At a charge of +1, it has 6 O at 2.09 Å, where In had 6 O at 2.18 Å.", "In HSE06 some of the charge is in a band at a charge of 0, so that state is left out.", "The defect's own relaxation in HSE06 gained 0.01 eV at +1.", "These further numbers aren't settled. A state at a charge of 0 isn't counted, since some of the charge is in a band. If it is counted, then by HSE06's own states, at +1 and 0, (+1/0) lies 0.56 eV inside the conduction band. The energy of so spread an electron depends on the cell. At its one k-point, the perfect crystal's lowest empty level lies 0.93 eV above the conduction-band bottom, and the electron gains up to 0.12 eV by exchange with itself.", "A shallow level's depth isn't the hybrid's own, since the model takes the mass and permittivity that the study in r²SCAN used. HSE06 often makes so wide a gap too narrow, by a few tenths of an eV or, in the widest, by over 2 eV, so levels may lie further from one edge or both than is given, and one just inside the true gap may be missed."], "on DD-RSH-CAM": ["Our DFT code then relaxed the perfect cell and two of the defect's structures in DD-RSH-CAM, on the same lattice. The perfect cell's atoms moved by up to 0.01 Å, which gained 0.03 eV, and the defect's structures were given the same moves beforehand. The valence-band top and the gap of 3.68 eV are DD-RSH-CAM's by our DFT code for the crystal's own cell, whose atoms were relaxed likewise, but on a k-mesh and with its symmetry kept. That hardly changed the gap. DD-RSH-CAM's share of exact exchange falls from 100% at short range to 23% at long range, which is the inverse of the crystal's electronic permittivity, and is half way between at 0.3 Å.", "At each structure's end our DFT code searched for a lower electronic state, with the net spin free. The atoms were held in that search, so it can miss a state that is lower only once they have moved. For the states that count it found none more than 0.03 eV lower.", "With r²SCAN, VASP also relaxed the states that are stable or nearly so in a larger supercell, of 160 atoms whose images lie 14.4 Å apart, and corrected them likewise. That changed their energies by 0.00 eV at +1. DD-RSH-CAM wasn't run in that cell, and its energies at those charges are given the same changes. Any other charge takes the change of the nearest one that was repeated.", "As the Fermi level rises through the gap, the defect's charge goes from +1 to 0. (+1/0) is shallow: no deeper state of its electron was found, and a hydrogen-like model with a calculated band mass of 0.21 free-electron masses binds it by roughly 0.026 eV. No negative state was found to be stable in the gap.", "Counting from the valence-band top, the study from r²SCAN's energies, in HSE06's gap of 2.6 eV, has (+1/0) shallow, about 0.026 eV from the conduction-band bottom by a hydrogen-like model.", "At a charge of +1, it has 6 O at 2.08 Å, where In had 6 O at 2.18 Å.", "In DD-RSH-CAM some of the charge is in a band at a charge of 0, so that state is left out.", "The defect's own relaxation in DD-RSH-CAM gained 0.02 eV at +1.", "These further numbers aren't settled. A state at a charge of 0 isn't counted, since some of the charge is in a band. If it is counted, then by DD-RSH-CAM's own states, at +1 and 0, (+1/0) lies 0.30 eV inside the conduction band. The energy of so spread an electron depends on the cell. At its one k-point, the perfect crystal's lowest empty level lies 0.96 eV above the conduction-band bottom, and the electron gains up to 0.41 eV by exchange with itself.", "A shallow level's depth isn't the hybrid's own, since the model takes the mass and permittivity that the study in r²SCAN used. In our tests on oxides of Zn, Cd or main-group metals, DD-RSH-CAM's gap was usually wider than the measured one, in nine of them by 0.7 eV on average. So this gap may be too wide, and levels may lie nearer one edge or both than is given."]}, "run_times": ["HSE06 single point, with a search for lower states, in our DFT code (80 atoms): 14 s on one H100.", "HSE06 relaxation, with a search for lower states, in our DFT code (80 atoms): 13 s on one H200.", "HSE06 band edges of the host in our DFT code (40 atoms): 54 s on 16 vCPUs (AMD EPYC).", "HSE06 relaxation of the host's own cell in our DFT code (40 atoms): 105 s on 8 vCPUs (AMD EPYC).", "HSE06 band edges of the host in our DFT code (40 atoms): 225 s on 8 vCPUs (Intel Xeon).", "HSE06 relaxation, with a search for lower states, in our DFT code, 2 runs (80 atoms): 363 to 505 s each on 8 vCPUs (AMD EPYC).", "DD-RSH-CAM single point, with a search for lower states, in our DFT code (80 atoms): 454 s on 8 vCPUs (AMD EPYC).", "DD-RSH-CAM relaxation, with a search for lower states, in our DFT code, 3 runs (80 atoms): 398 to 858 s each on 8 vCPUs (AMD EPYC).", "DD-RSH-CAM band edges of the host in our DFT code (40 atoms): 102 s on 16 vCPUs (AMD EPYC).", "DD-RSH-CAM relaxation of the host's own cell in our DFT code (40 atoms): 226 s on 8 vCPUs (Intel Xeon).", "DD-RSH-CAM band edges of the host in our DFT code (40 atoms): 318 s on 8 vCPUs (AMD EPYC).", "HSE06 single point of a reference in our DFT code, 2 runs (1 to 2 atoms): 22 to 26 s each on 8 vCPUs (AMD EPYC).", "r²SCAN single point, with a search for lower states, in our DFT code, 2 runs (80 atoms): 42 to 43 s each on 8 vCPUs (AMD EPYC).", "r²SCAN single point of a reference in our DFT code, 2 runs (1 to 2 atoms): 3 to 4 s each on 8 vCPUs (AMD EPYC)."]}